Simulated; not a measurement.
{"step": "CH3CHCHC* → CH3CCHC* + H*", "face": "Co(0001)", "about": "Part of a network of reactions for the thermal atomic layer deposition of Co on itself. The slab was cut from the crystal at rev-vdW-DF2's lattice (a = 2.478, c = 4.003 Å), and is 6.0 Å thick, with its lowest 50% of atoms held. It's a magnet in rev-vdW-DF2, with up to 1.7 μB on an atom, and the learned potentials that proposed its structures take no spin. In rev-vdW-DF2's tests of this slab with Cl, CO and an adatom, a finer k-mesh than the energies' moved an energy of adsorption by up to 0.02 eV (1.2%), a wider cell (where the site was the same) by 0.01 eV (0.7%), and more held layers by 0.02 eV (0.9%), where the percentages are of those energies' mean size. r²SCAN+rVV10 makes the clean slab a stronger magnet than rev-vdW-DF2 does (1.80 μB an atom against 1.67), and can stand apart on it: counted from CH₄ and H₂, it puts a C atom 0.67 eV higher, against at most 0.13 on the pure metals without spin.", "method": "Plane-wave PAW DFT in our DFT code. rev-vdW-DF2 made the structures and vibrations, from starts that learned potentials proposed, and r²SCAN+rVV10, optB88-vdW and RPBE are single points on those structures. optB88-vdW is close kin to rev-vdW-DF2, so their agreement shows little, and RPBE has no dispersion, so it binds large fragments too weakly. A star marks what is adsorbed. Each fragment is alone in its cell on a clean face, where a film that grows is crowded and rough. Energies are electronic, with no zero-point energy unless they say so. The slab is Co64, with its lowest 32 atoms held, in a cell of 0.85 nm² by 22.5 Å, with a dipole correction. Its k-mesh is 2×2 shifted for structures and 3×3 shifted for energies, which are extrapolated from a Gaussian smearing of 0.2 eV. Each energy had a search for lower electronic states. rev-vdW-DF2's also tested for a magnet, and the other methods have spin only where it found one. Wavenumbers are with the slab held still, so by the reduced mass the stretch of a bond to one of its atoms is too low, by up to about half where that atom is much the lighter. Reactants and products are each at their lowest found, and apart, from runs that aren't among those timed here. Atoms count as bonded within 1.22 times the sum of their covalent radii plus 0.1 Å, and hollows of different stacking aren't told apart.", "search": "The learned potential PET-MAD began 18 scans and 40 guesses with the bonds half made, and refined the lowest, which it also tried at 24 other places. Another learned potential climbed from 32 copies of the lowest tops. DFT tried 4 of the lowest paths, and a lower one may exist. Moves between sites and conformers are taken to be faster than the step. One calculator jumped between all these structures, which is the likely cause of any warning on its trajectory's energy.", "known_errors": ["Against 15 barriers of small molecules on Ru, Rh, Ir and NiAl, derived from measurements (three are those of functionals that match molecular beams, one of them RPBE), the mean absolute error was 0.41 eV (46% of the mean size) in rev-vdW-DF2, 0.50 (55%) in r²SCAN+rVV10, 0.35 (39%) in optB88-vdW and 0.16 (18%) in RPBE. On average rev-vdW-DF2 put the 7 from the gas 0.56 eV (77%) too low, the 5 splittings on the surface 0.29 eV (31%) too low and the 3 recombinations 0.28 eV (22%) too high. In rev-vdW-DF2, 29 differences between them of over 0.2 eV (0.87 on average) were 58% off, and 86% had the right sign. So rev-vdW-DF2 missed our pass mark (0.2 eV and 25%, with differences under 50% off and 85% right in sign). RPBE met it. Trends between faces are barely tested. No measured case had a halogen, a precursor or a large ligand, or was on Mo or a silicide.", "A random 162 steps were searched again on PET-MAD alone, about three times as hard and from another seed. In rev-vdW-DF2 its top was over 0.1 eV lower (about 14% of a typical barrier) in 24, and that much higher in 11. Only 10 of the lower ones were converged saddles that lead to the products, and those were at most 0.5 eV lower.", "As a test of the program alone, VASP made r²SCAN+rVV10 single points on the same structures for 1099 steps of smaller fragments without spin. Its barriers differed from our DFT code's by a mean 0.004 eV (0.6% of their mean size), and by at most 0.03."], "outcome": "The top is a saddle that was converged on DFT's forces, with a negative curvature along its mode. DFT relaxations from its two sides gave the structures before and after it. Those could stop at 0.05 eV/Å, so either may be a shelf and no true minimum.", "top_above_the_reactants_eV": {"rev-vdW-DF2": 0.43, "r²SCAN+rVV10": 0.61, "optB88-vdW": 0.51, "RPBE": 0.6, "range": "0.18 eV, 33% of their mean size (0.18 eV without RPBE)"}, "reaction_energy_eV": {"rev-vdW-DF2": -0.06, "r²SCAN+rVV10": 0.05, "optB88-vdW": 0.0, "RPBE": 0.09, "range": "0.15 eV, of values near zero (0.11 eV without RPBE)", "signs": "differ"}, "rates": {"about": "By transition-state theory, at kT/h over the highest in free energy of the top and the two sides, with no tunnelling, diffusion or count of equivalent paths. Where two fragments meet, a constant is per site, and is to be multiplied by both coverages. The adsorbate's atoms vibrate harmonically on a rigid slab, with imaginary modes and those under 50 cm⁻¹ raised to that, which understates the entropy of what is loosely bound.", "°C": [200, 300, 400], "forward": {"rev-vdW-DF2_zero_point_change_to_the_top_eV": -0.16, "rev-vdW-DF2_prefactor_over_the_top_at_300_°C_per_s": "7.4e+12", "log10_rate_constant_per_s": {"rev-vdW-DF2": [9.9, 10.5, 10.9], "r²SCAN+rVV10": [8.0, 8.9, 9.5], "optB88-vdW": [9.0, 9.8, 10.3], "RPBE": [8.0, 9.0, 9.6], "range": [1.9, 1.6, 1.4], "range_without_RPBE": [1.9, 1.6, 1.4]}}, "backward": {"rev-vdW-DF2_zero_point_change_to_the_top_eV": -0.02, "rev-vdW-DF2_prefactor_over_the_top_at_300_°C_per_s": "1.5e+13", "log10_rate_constant_per_s": {"rev-vdW-DF2": [8.1, 9.0, 9.7], "r²SCAN+rVV10": [7.4, 8.4, 9.2], "optB88-vdW": [7.9, 8.9, 9.6], "RPBE": [7.9, 8.8, 9.5], "range": [0.7, 0.6, 0.5], "range_without_RPBE": [0.7, 0.6, 0.5]}}}, "in_rev-vdW-DF2": {"apart": {"CH3CHCHC*": "C to 3 Co; C to 1 Co (×2)", "CH3CCHC*": "C to 3 Co (×2); C to 1 Co", "H*": "H to 3 Co"}, "along_the_path": {"before": {"eV_against_the_top_on_the_structures_mesh": -0.42, "parting_C4–H5_Å": 1.12, "bonded": "C to 3 Co; C to 1 Co (×2)"}, "top": {"eV_against_the_top_on_the_structures_mesh": 0.0, "parting_C4–H5_Å": 1.61, "bonded": "C to 3 Co; C to 1 Co; C to 2 Co; H to 1 Co"}, "after": {"eV_against_the_top_on_the_structures_mesh": -0.52, "parting_C4–H5_Å": 2.75, "bonded": "C to 3 Co (×2); C to 1 Co; H to 3 Co"}}, "at_the_top": {"bonds_to_the_slab_Å": {"C1–Co(s)": [1.83, 1.85, 1.94], "C2–Co(s)": [2.07], "C4–Co(s)": [1.95, 2.16], "H5–Co(s)": [1.53]}, "own_bonds_Å": {"C1–C2": 1.42, "C2–H3": 1.1, "C2–C4": 1.43, "C4–C6": 1.52, "C6–H7": 1.1, "C6–H8": 1.12, "C6–H9": 1.1}, "bader_charge_e": -0.83, "bader_charges_e": {"C1": -0.52, "C2": -0.08, "H3": 0.05, "C4": -0.27, "H5": -0.06, "C6": -0.0, "H7": 0.04, "H8": -0.0, "H9": 0.02}, "work_function_eV": {"clean": 5.21, "with_it": 4.45}, "d_band_centre_of_the_bonded_atoms_when_clean_eV": -1.39, "moment_of_the_cell_μB": {"clean": 106.89, "with_it": 103.76}, "largest_move_of_a_slab_atom_Å": 0.13, "wavenumbers_cm-1": "838i 94 110 193 249 263 398 424 453 494 515 613 809 917 986 1039 1147 1204 1309 1357 1381 1412 1816 2743 2944 3001 3006", "structure_Å": "C1 0.00 0.00 1.16; C2 0.30 1.06 2.05; H3 -0.35 1.31 2.90; C4 1.38 1.93 1.68; H5 2.70 1.01 1.54; C6 1.65 3.10 2.61; H7 2.66 3.02 3.04; H8 1.64 4.09 2.09; H9 0.91 3.15 3.42; Co(s) 1.26 -0.68 -0.02; Co(s) -0.04 1.62 0.08; Co(s) -1.31 -0.64 0.06; Co(s) 2.48 1.55 0.12"}}, "run_times": ["a search for a fragment's poses with the learned potential PET-MAD (73 atoms): 403 s on 16 vCPUs (Intel Xeon).", "a search for a step's saddles with the learned potential PET-MAD (73 atoms): 605 s on 16 vCPUs (AMD EPYC).", "rev-vdW-DF2 search for a saddle and its ends in our DFT code, with the learned potential PET-MAD choosing the steps, 2 runs (73 atoms): 574 to 1,673 s each on 16 vCPUs (AMD EPYC, Intel Xeon).", "rev-vdW-DF2 relaxation of a slab in our DFT code (64 atoms): 82 s on 16 vCPUs (Intel Xeon).", "rev-vdW-DF2 single point on a slab in our DFT code, with a search for lower electronic states, 3 runs (64 to 73 atoms): 138 to 294 s each on 16 vCPUs (Intel Xeon).", "r²SCAN+rVV10 single point on a slab in our DFT code, with a search for lower electronic states, 2 runs (64 to 73 atoms): 241 to 816 s each on 16 vCPUs (AMD EPYC, Intel Xeon).", "optB88-vdW single point on a slab in our DFT code, with a search for lower electronic states, 2 runs (64 to 73 atoms): 274 to 277 s each on 16 vCPUs (Intel Xeon).", "RPBE single point on a slab in our DFT code, with a search for lower electronic states, 2 runs (64 to 73 atoms): 124 to 297 s each on 16 vCPUs (AMD EPYC, Intel Xeon).", "searches for saddles and their ends with a learned potential, and not DFT (73 atoms): 18 s on one shared H100.", "rev-vdW-DF2 force constants of an adsorbate by finite differences in our DFT code, 2 runs (73 atoms): 1,068 to 1,279 s each on 16 vCPUs (Intel Xeon)."]}